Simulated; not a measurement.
{"material": "amorphous Hf₇₈Ta₂₂ oxide", "nominal_atomic_percent": {"Hf": 25.08, "O": 67.85, "Ta": 7.07}, "how_its_cells_were_made": "The learned potential PET-MAD-S 1.6 cooled 6 melts of about 100 atoms (starting temperature 4300 to 4500 K) at 95 to 99 K/ps, with its pressure corrected to DFT's, to 45% of their starting temperature, and then to 300 K in a few ps. VASP, in r²SCAN+rVV10 without spin, then relaxed each glass's atoms and volume at 0 K. Springs kept the hot anions from pairing. So fast a quench leaves more disorder than a real glass has, and the composition may really crystallise or unmix.", "cell": "Number 5 of 6. One cell's values scatter about the glass's.", "atoms_in_the_cell": {"Hf": 25, "O": 70, "Ta": 8}, "structure": {"method": "A learned potential's quench, last relaxed in r²SCAN+rVV10 by our DFT code.", "cubic_cell_side_angstrom": 10.905, "positions_angstrom": {"Hf": [[1.01, 2.59, 6.07], [6.78, 8.52, 8.97], [10.64, 2.33, 2.7], [2.22, 5.02, 3.28], [1.01, 5.85, 6.29], [3.51, 7.65, 4.67], [8.6, 5.71, 8.92], [7.93, 0.11, 10.7], [10.69, 8.22, 8.06], [6.91, 2.32, 8.9], [5.44, 4.22, 3.77], [7.28, 2.04, 5.16], [9.25, 8.22, 0.32], [9.85, 5.23, 1.47], [1.64, 10.77, 7.94], [2.97, 2.52, 0.76], [4.14, 1.6, 6.42], [7.01, 7.57, 3.1], [6.05, 5.21, 10.84], [0.8, 10.88, 0.74], [10.34, 7.54, 4.03], [8.87, 10.47, 3.44], [9.48, 0.97, 7.22], [3.43, 7.22, 8.5], [4.26, 10.59, 9.86]], "O": [[4.25, 1.29, 0.03], [8.68, 1.77, 3.5], [8.29, 0.13, 5.46], [2.84, 6.92, 6.49], [4.7, 9.37, 0.55], [8.65, 1.11, 9.08], [6.23, 6.85, 1.31], [10.67, 6.13, 8.34], [2.79, 7.97, 10.42], [1.38, 9.14, 1.49], [9.76, 4.11, 9.71], [6.75, 6.6, 9.37], [8.74, 6.0, 2.96], [4.63, 5.48, 8.07], [5.92, 0.56, 6.16], [6.26, 10.9, 9.39], [0.5, 4.1, 7.35], [10.37, 9.45, 4.21], [2.55, 0.62, 2.02], [7.61, 3.91, 4.49], [6.93, 9.54, 3.87], [3.67, 0.22, 7.94], [10.15, 5.5, 5.08], [2.89, 3.06, 7.12], [7.42, 9.08, 7.18], [4.5, 6.43, 10.53], [10.47, 10.13, 7.54], [5.06, 2.53, 8.17], [0.43, 4.3, 2.57], [6.4, 4.15, 1.76], [1.99, 10.88, 9.96], [0.44, 1.54, 7.88], [2.11, 3.26, 9.82], [2.77, 6.63, 1.83], [2.25, 5.51, 8.68], [0.87, 2.09, 0.97], [7.46, 9.06, 10.79], [8.35, 7.54, 4.85], [0.14, 8.06, 10.2], [0.72, 5.54, 0.09], [3.96, 5.59, 4.15], [8.86, 7.89, 8.98], [6.13, 2.13, 3.3], [8.73, 6.22, 0.12], [1.47, 6.77, 4.21], [7.19, 4.19, 9.47], [6.43, 6.01, 4.26], [10.02, 2.18, 5.71], [10.88, 7.62, 6.17], [4.03, 0.97, 4.4], [8.05, 5.54, 6.99], [1.21, 1.91, 4.01], [3.49, 3.64, 2.38], [10.49, 0.35, 2.37], [7.75, 0.39, 1.76], [1.8, 8.71, 8.11], [10.71, 7.15, 1.88], [9.1, 3.33, 1.58], [4.8, 8.68, 8.71], [4.99, 8.65, 5.68], [2.56, 9.38, 4.24], [4.48, 3.88, 10.47], [4.84, 7.94, 3.03], [5.33, 3.09, 5.45], [1.69, 4.3, 5.08], [8.65, 8.64, 2.27], [9.84, 10.25, 0.01], [7.77, 2.35, 7.09], [7.04, 2.03, 0.07], [2.1, 0.74, 6.02]], "Ta": [[8.26, 5.59, 5.15], [0.63, 4.46, 9.29], [6.5, 9.74, 5.73], [7.41, 2.38, 1.93], [2.45, 0.32, 3.89], [3.75, 3.99, 8.65], [4.4, 7.65, 1.12], [1.37, 7.45, 0.63]]}}, "density": {"method": "The volume that VASP's r²SCAN+rVV10 gave after the learned potential's quench.", "known_error": "It was 4% from the measured density (root mean square) in 45 oxide glasses and dense films.", "g_per_cm3": 9.0}, "thermal_conductivity": {"method": "Calculated by the harmonic theory of Allen and Feldman, in r²SCAN+rVV10 without spin, by our plane-wave PAW DFT code. That relaxed the cell's atoms again at its volume, to 0.003 eV/Å, and found its force constants by perturbation theory, at 500 eV and Γ. They were interpolated to 4×4×4 wavevectors, with the long-ranged forces of the Born charges. A mode's diffusivity sums its couplings to the others by the heat flux, and we gave that sum's delta function a Gaussian's standard deviation of 1.1 meV, which is four spacings of the lower half of the modes. The modes have Bose–Einstein statistics, and the structure is frozen at every temperature. Anharmonicity, the long free paths of sound waves, any electrons' heat and a film's interfaces are left out.", "known_error": "It usually reads low, and it failed its check on films. For about 55 bulk oxide glasses at room temperature, it gave a median 0.8 of the measured value, and 0.65 to 1.1 for eight in ten. About a quarter of those were measured as diffusivities, which we multiplied by our own heat capacities. For 19 oxide and nitride films the median was 0.8 too, but that range was 0.5 to 1.6, and it predicted the changes between one laboratory's films no better than assuming none. In–Zn and In–Ga–Zn oxides read 0.45 to 0.75, and no oxide of Hf or Zr could be checked. Other temperatures are nearly unchecked, and the cold values can be much lower still, as Si₃N₄'s was at 100 K.", "at_300_k_w_per_m_k": 0.787, "along_x_y_and_z_at_300_k_w_per_m_k": [0.764, 0.794, 0.804], "by_temperature_w_per_m_k": {"100 K": 0.387, "150 K": 0.532, "200 K": 0.644, "250 K": 0.727, "300 K": 0.787, "400 K": 0.864, "500 K": 0.908, "600 K": 0.934}}, "dielectric_response": {"method": "Perturbation theory in r²SCAN+rVV10 by our DFT code, on a shifted 2×2×2 mesh, with the ions' part from the harmonic modes at Γ. One soft mode can dominate that part in a cell.", "known_error": "These weren't themselves checked against measurements. In 356 oxide cells both constants were a median 2% above those of a method in VASP, whose static constant erred by about 25% against measured oxides. That one was 1.6 to 1.8 times too high for five of nine films with much La or Zr, and only 0.4 to 0.6 of the four highest measured constants, those of Nb₂O₅, SrTa₂O₆, LaLuO₃ and a bismuth borate.", "electronic_dielectric_constant": 4.35, "static_dielectric_constant": 19.9, "mean_born_charges_e": {"Hf": 5.13, "O": -2.47, "Ta": 5.59}}, "run_times": ["r²SCAN+rVV10 relaxation, perturbation theory with a field and Allen–Feldman sums in our DFT code (103 atoms): 854 s on 16 vCPUs (AMD EPYC)."]}